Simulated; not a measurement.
{"formula": "EuAuIn2", "space_group": "Cmcm", "property": "relaxed structure and formation energy", "method": {"name": "r²SCAN", "program": "our DFT code", "known_error": "On alloys and other crystals with few anions or none in our tests, it missed measured formation enthalpies by 0.05 eV per atom and volumes by 1.5% on average. Its competing phases and elements may have used any of our builds. Put on one zero, their energies agreed within 0.13 meV per atom in nine of ten, but about one magnetic run in fifty ended in another state."}, "notes": ["A learned potential took the relaxation's first steps, and DFT finished it. No distortion of lower symmetry was looked for, except any that an order of spins or orbitals brings, so the crystal may be unstable against one.", "The values with spin–orbit coupling rest on a further run, with no atom moved and the spins started along c. All the others leave it out. In our tests on six compounds, our DFT code and VASP differed by 0.01 eV per atom on average in the coupling's effect on the formation energy.", "The hull is built from a list of measured and predicted phases of these elements, in the same method. Most of those were relaxed by a learned potential and then loosely by DFT, which in a few left the potential's cell as it was.", "In our tests the cohesive energies of 22 transition metals missed by 0.4 eV per atom on average, and a compound carries its elements' errors in proportion.", "The states at the Fermi level are averaged over about 0.1 eV.", "The formation energy is relative to distorted bcc Eu (antiferromagnetic in r²SCAN), fcc Au and tetragonal In.", "Our list of phases has no other structure of this formula, so none was compared.", "r²SCAN puts Eu's filled 4f levels too high, which narrows the gap of a compound of divalent Eu or closes it, and its volume can be 5% too small.", "r²SCAN can choose the wrong magnetic order in a metal."], "caution": "Some of these results are doubtful; see the notes after them.", "structure": {"cell": {"a": 4.683, "b": 11.093, "c": 7.542}, "sites": [["Eu", "4c", 0, 0.077, 0.25], ["Au", "4c", 0, 0.7903, 0.25], ["In", "8f", 0, 0.3647, 0.0516]], "relaxed_in": "r²SCAN", "before_relaxation": {"source": "a measured one from the Crystallography Open Database", "space_group": "Cmcm", "cell": {"a": 4.681, "b": 11.055, "c": 7.535}, "sites": [["Eu", "4c", 0, 0.0759, 0.25], ["Au", "4c", 0, 0.7895, 0.25], ["In", "8f", 0, 0.3636, 0.0524]]}}, "values": {"formation_energy_eV_per_atom": -0.654, "energy_above_hull_meV_per_atom": 0, "cohesive_energy_eV_per_atom": 3.25, "band_gap_eV": 0.0, "states_at_fermi_level_per_eV_per_atom": 0.47, "unenhanced_sommerfeld_coefficient_mJ_per_K2_per_mol_of_atoms": 1.11, "density_g_per_cm3": 9.81, "volume_Å3_per_atom": 24.49, "magnetic_order": "ferromagnetic", "kind_of_order_is_decided_in_this_method": false, "net_moment_μB_per_formula_unit": 7.07, "formation_energy_with_spin_orbit_eV_per_atom": -0.672, "band_gap_with_spin_orbit_eV": 0.0, "states_at_fermi_level_with_spin_orbit_per_eV_per_atom": 0.79, "dimensions_of_bonding": 3, "is_polar": false, "nearest_neighbours_Å": {"Au–In": 2.85, "Eu–Au": 3.18}, "neighbours": {"Eu": "3 Au (1 at 3.18 and 2 at 3.33 Å) and 10 In (4 at 3.33, 2 at 3.53 and 4 at 3.64 Å)", "Au": "6 In (2 at 2.85 and 4 at 2.90 Å) and 3 Eu (1 at 3.18 and 2 at 3.33 Å)", "In": "3 Au (1 at 2.85 and 2 at 2.90 Å), 2 In at 2.99 and 3.10 Å and 5 Eu (2 at 3.33, 1 at 3.53 and 2 at 3.64 Å) [2 more In at 3.54 Å]"}, "lowest_mixture_of_other_formulas": [{"formula": "Eu2Au3In4", "space_group": "P-62m", "share_of_atoms": 0.75, "formation_energy_eV_per_atom": -0.655}, {"formula": "EuIn2", "space_group": "P6_3/mmc", "share_of_atoms": 0.25, "formation_energy_eV_per_atom": -0.647, "structure_is_from": "the Materials Project"}], "energy_above_that_mixture_meV_per_atom": -1}, "measured": ["Measured at an unlisted temperature: a = 4.681 Å, b = 11.055 Å and c = 7.535 Å (Zeitschrift für Naturforschung B 55, 834, 2000; COD 7209385). The relaxed volume is 0.5% larger. In the measured cell, the relaxed fractional coordinates put every atom within 0.02 Å of its measured place.", "Measured: volume 24.37 Å³/atom (diffraction)."], "notes_on_the_results": {"notes": ["The relaxed crystal is itself among the listed phases, one from the Materials Project, and the Materials Project or the COD lists a sample in its space group.", "The magnetic order is undecided, since the lowest states are too close to rank with confidence.", "Spin–orbit coupling's change in the states at the Fermi level is so large that it may come from a sharp peak in the density of states, and is then unreliable."]}, "run_times": {"relaxation_and_ground_state": ["Our DFT code, r²SCAN single point, 6 runs (8 atoms, spin-polarised): from 14 s (48 k-points) to 28 s (240 k-points, light settings) on 4 vCPUs (AMD EPYC), summing to 2.1 min.", "Our DFT code, r²SCAN single point, 9 runs (spin-polarised): from 15 s (16 atoms, 120 k-points, light settings) to 84 s (16 atoms, 270 k-points) on 16 vCPUs (AMD EPYC), summing to 4.3 min.", "Our DFT code, r²SCAN relaxation, 3 runs (spin-polarised, 5 steps): from 16 s (8 atoms, 240 k-points) to 1.7 min (16 atoms, 270 k-points) on 16 vCPUs (AMD EPYC), summing to 2.4 min.", "Our DFT code, r²SCAN single point with band energies (8 atoms, 540 k-points, bands at 208 k-points, spin-polarised): 31 s on 16 vCPUs (AMD EPYC).", "Our DFT code, r²SCAN single point with density of states (8 atoms, 108 k-points, 864-point k-mesh for the density of states, spin-polarised): 15 s on 16 vCPUs (AMD EPYC).", "Our DFT code, r²SCAN+SOC single point with density of states (8 atoms, 108 k-points, 864-point k-mesh for the density of states): 2.0 min on 16 vCPUs (AMD EPYC).", "Together these used 2.7 vCPU-hours."]}}